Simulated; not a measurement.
{"material": "amorphous SiO₂/largely crystalline HfO₂ with an oxide layer of 75% Ti and 25% Tb", "family": "dipole layers between amorphous silica and largely crystalline hafnia", "design": {"dopant": "Tb", "codopant": "Ti", "share": 75}, "added_cations_1e14_per_cm2": {"Tb": 1.81, "Ti": 5.44}, "method": "Learned potentials made this structure. NEP89 quenched the two films, and PET-MAD relaxed them, and then, with every mass set to 25 u, melted the middle of the stack at 5000 K, held it at 3200 K for 4.5 ps, cooled it to 1400 K in 9 ps and then to 100 K, and relaxed it. r²SCAN in our DFT code at 500 eV (PAW, Γ point, dipole correction) then relaxed it for up to 12 steps, towards 0.12 eV/Å. Atoms tagged 0 stayed where the potentials put them, and those tagged 2 moved as one body. The undoped stacks' and crystalline oxides' values were calculated beforehand in our DFT code, with the same PAW files. A threshold shift is the vacuum step of a blank, which is the same stack with a layer of HfO₂, less this stack's. The learned potential is poor for open 4f shells, so it melted Y in place of Tb, and only the DFT relaxation tells the two apart. There Tb is trivalent, with its 4f electrons held in the core, so their levels are left out of the gap.", "check_against_measurements": "This method missed its check: for six elements, differences between mean shifts were 0.32 V off, where 0.25 was allowed and predicting no change gives 0.44. That supports a large change's direction, and not its size. The other quantities are unchecked. No measured shift was compared for Tb. Measured with Ti alone, in other stacks: about +0.25 V for 1 nm of its oxide (Maeng et al., Applied Physics Letters 96, 082905, 2010).", "limits": "There is no silicon channel, gate metal or fixed charge, and the layer was put at the interface by hand. The potentials have no explicit long-range electrostatics. PET-MAD's energies favour large dipoles more than r²SCAN's do, so it probably exaggerates differences between layers. The slab's free faces can set its gap. The melt's height is fixed by an assumed volume for each oxide, which the added thickness mostly repeats.", "note": "This is one small glass. Its step scatters from glass to glass by 0.6 to 1.2 V, depending on the layer, so only the mean of many is a prediction. A state's shares are as our DFT code divides it among the atoms, and another division would give other shares.", "caution": "Some of these results are doubtful; see the notes after them.", "zero_of_the_shifts": "The blank only adds HfO₂ to HfO₂, which should shift nothing, yet its vacuum step lies 0.26 ± 0.05 V from that of the stack with no layer, for an unknown cause. So the zero of these shifts is unsure by about that much, and those from the blank were mostly more negative than the measured ones. This layer's mean shift is negative from the blank and positive from the stack with no layer, so the calculation doesn't show which way it moves a threshold.", "threshold_shift_of_all_cells_V": {"mean": -0.127, "standard_error": 0.06, "cells": 128, "mean_from_the_stack_with_no_layer": 0.138}, "r2SCAN": {"vacuum_step_hafnia_less_silica_eV": -0.702, "slab_gap_eV": 2.665, "highest_filled_state_shares": {"O": 0.95, "Si": 0.0, "Hf": 0.05, "Tb": 0.0, "Ti": 0.0}, "lowest_empty_state_shares": {"O": 0.2, "Si": 0.0, "Hf": 0.01, "Tb": 0.0, "Ti": 0.78}, "threshold_shift_V": -0.973, "largest_force_left_eV_per_angstrom": 0.115, "dopants": {"Tb": {"effective_coordination_number": 6.0, "oxygen_bond_angstrom": 2.321, "share_of_its_oxygens_on_Si": 0.23, "share_of_its_oxygens_on_Hf": 0.69}, "Ti": {"effective_coordination_number": 4.38, "oxygen_bond_angstrom": 1.877, "share_of_its_oxygens_on_Si": 0.29, "share_of_its_oxygens_on_Hf": 0.71}}, "Si_O_Si_bridges": 43, "oxygens_on_one_Si": 10, "O_O_bonds": 0}, "structure_from_the_learned_potentials": {"cell_angstrom": [10.5, 10.5, 29.0], "elements": "O O O Si O O O Si Si Si O O O O Si O O O O O O O O O O Si Si O O O Si Si O Si O O Si O O O Si Si Si O Si O O Si O O O O O O O O Si O Si O O Si Si O Si O Si Si O Si O O O Hf O O Hf O O Hf O O O Hf O O Hf Hf Hf O O Hf Hf O O O Hf Hf O O O O O O O Hf O Hf Hf Hf O O O O O O O Hf O O Hf O O Hf O Hf O O O Hf Hf O Hf O O O O O O O O Hf Hf O O O Tb Ti O O O O Ti Ti Ti O Ti Tb Ti O O O O O O O O", "tags": "10011101101011011000001010011010111000100000101001110010001011000011011122122111111212222111221121222212211112121222111122112111111121211222212111111111111111111111111", "positions_angstrom": [[7.296, 1.155, 11.512], [8.244, 7.063, 5.118], [1.873, 1.411, 6.937], [5.455, 5.389, 13.069], [5.5, 7.028, 13.338], [2.228, 5.992, 10.089], [1.326, 9.439, 7.206], [7.335, 6.017, 10.996], [10.397, 2.975, 9.42], [7.905, 9.722, 8.413], [7.282, 1.342, 14.007], [9.821, 8.393, 6.396], [1.064, 4.664, 17.583], [4.978, 7.902, 17.973], [4.308, 3.884, 6.326], [2.765, 10.205, 12.316], [5.988, 2.512, 9.703], [9.495, 9.501, 8.743], [7.973, 9.884, 5.202], [5.726, 4.216, 5.603], [7.394, 2.097, 5.47], [3.8, 10.243, 7.431], [1.192, 1.878, 13.139], [7.485, 3.846, 7.519], [7.409, 5.787, 9.384], [7.238, 3.66, 5.906], [0.405, 1.994, 6.686], [1.432, 3.487, 9.425], [2.849, 3.598, 16.051], [1.698, 5.361, 7.673], [3.633, 9.831, 11.002], [2.68, 9.256, 8.054], [3.73, 3.885, 10.504], [9.92, 8.93, 13.736], [10.257, 2.187, 10.838], [7.784, 0.582, 7.532], [1.443, 4.853, 6.142], [3.001, 4.612, 5.632], [6.936, 7.592, 11.18], [8.394, 4.509, 5.128], [8.338, 4.94, 8.377], [3.43, 1.327, 7.326], [1.965, 6.646, 8.612], [0.536, 7.417, 8.669], [6.21, 0.982, 10.316], [4.382, 4.26, 7.93], [9.378, 4.209, 9.38], [0.031, 8.687, 7.799], [7.431, 8.528, 7.374], [2.681, 9.621, 9.676], [2.73, 0.634, 15.369], [4.756, 0.493, 10.825], [0.649, 3.451, 6.049], [0.347, 5.81, 5.339], [6.846, 10.146, 9.564], [4.195, 2.248, 6.239], [9.213, 5.822, 5.654], [9.158, 5.789, 7.281], [0.261, 2.821, 12.246], [9.852, 1.128, 5.806], [4.461, 8.478, 11.376], [2.188, 4.417, 10.512], [8.248, 0.815, 5.978], [3.086, 7.684, 7.993], [8.273, 8.459, 5.959], [10.147, 2.132, 8.082], [5.831, 8.188, 12.194], [4.556, 3.23, 9.246], [3.798, 1.894, 8.799], [7.55, 0.23, 12.822], [0.695, 9.711, 14.513], [6.024, 5.176, 11.572], [9.162, 1.064, 21.607], [5.238, 9.901, 22.307], [8.855, 4.795, 15.044], [3.964, 2.758, 23.505], [5.437, 6.222, 21.995], [7.373, 9.675, 18.463], [9.601, 7.924, 21.059], [1.621, 4.472, 19.498], [8.266, 1.834, 18.908], [7.044, 4.74, 18.749], [8.322, 0.408, 16.503], [2.857, 7.784, 23.251], [0.994, 5.127, 15.074], [1.07, 4.434, 21.812], [5.331, 2.688, 21.965], [7.791, 1.022, 23.143], [0.4, 6.431, 21.794], [3.171, 3.124, 18.722], [1.657, 0.726, 17.624], [8.109, 8.783, 16.551], [2.617, 4.437, 23.114], [3.418, 9.739, 23.7], [8.891, 3.811, 21.366], [7.241, 7.04, 20.951], [10.499, 2.632, 22.072], [9.891, 0.804, 17.905], [6.037, 8.17, 22.796], [6.886, 6.009, 23.492], [3.824, 4.342, 21.469], [6.352, 4.407, 21.588], [10.262, 10.058, 19.583], [8.751, 9.543, 23.105], [1.163, 8.379, 22.342], [1.78, 9.379, 16.636], [0.263, 2.888, 19.746], [6.441, 0.972, 15.946], [8.876, 3.882, 19.38], [8.012, 7.643, 22.666], [3.508, 8.736, 15.821], [9.16, 2.691, 23.624], [1.817, 6.537, 20.273], [1.486, 2.767, 23.677], [1.588, 6.193, 23.556], [1.141, 0.776, 22.136], [3.202, 5.667, 18.407], [6.674, 7.902, 19.243], [5.159, 6.284, 19.89], [10.335, 2.326, 16.529], [10.249, 9.872, 21.543], [3.891, 7.812, 21.593], [5.224, 1.032, 17.688], [6.461, 0.787, 19.371], [6.175, 0.078, 23.882], [7.294, 5.033, 16.699], [5.573, 2.615, 19.842], [10.187, 9.357, 17.138], [5.69, 9.465, 20.255], [3.434, 7.447, 19.469], [4.954, 4.378, 19.005], [8.378, 7.431, 18.136], [7.924, 4.335, 22.99], [2.231, 8.722, 18.552], [6.454, 0.96, 21.578], [10.186, 5.514, 19.788], [1.193, 4.218, 11.869], [6.685, 2.774, 23.473], [9.316, 6.068, 23.002], [3.841, 0.962, 21.629], [4.042, 6.05, 23.514], [3.285, 1.87, 17.104], [2.717, 1.158, 23.275], [7.434, 2.943, 15.951], [6.229, 9.435, 15.814], [6.432, 9.537, 12.874], [10.178, 5.76, 13.29], [1.954, 0.385, 13.791], [8.59, 5.64, 11.883], [6.426, 4.55, 14.159], [1.3, 7.284, 16.713], [3.939, 6.118, 15.769], [2.199, 5.769, 16.435], [4.977, 7.797, 16.129], [4.394, 4.031, 15.279], [8.976, 8.233, 14.844], [7.887, 3.345, 14.262], [10.453, 7.77, 18.843], [10.377, 4.064, 16.244], [5.358, 4.326, 16.983], [9.506, 3.279, 13.145], [4.084, 4.667, 13.495], [6.779, 6.898, 16.19], [4.851, 2.23, 15.403], [9.122, 4.624, 17.484], [0.056, 7.79, 12.833], [9.041, 10.099, 12.955]]}, "structure_after_r2SCAN": {"cell_angstrom": [10.5, 10.5, 29.0], "elements": "O O O Si O O O Si Si Si O O O O Si O O O O O O O O O O Si Si O O O Si Si O Si O O Si O O O Si Si Si O Si O O Si O O O O O O O O Si O Si O O Si Si O Si O Si Si O Si O O O Hf O O Hf O O Hf O O O Hf O O Hf Hf Hf O O Hf Hf O O O Hf Hf O O O O O O O Hf O Hf Hf Hf O O O O O O O Hf O O Hf O O Hf O Hf O O O Hf Hf O Hf O O O O O O O O Hf Hf O O O Tb Ti O O O O Ti Ti Ti O Ti Tb Ti O O O O O O O O", "tags": "10011101101011011000001010011010111000100000101001110010001011000011011122122111111212222111221121222212211112121222111122112111111121211222212111111111111111111111111", "positions_angstrom": [[7.38, 1.284, 11.389], [8.244, 7.063, 5.118], [1.873, 1.411, 6.937], [5.498, 5.588, 13.019], [5.592, 7.222, 13.271], [2.262, 6.004, 10.077], [1.326, 9.439, 7.206], [7.408, 6.086, 10.959], [10.418, 2.991, 9.412], [7.905, 9.722, 8.413], [7.29, 1.548, 13.881], [9.821, 8.393, 6.396], [1.116, 4.901, 17.472], [5.01, 8.192, 17.827], [4.308, 3.884, 6.326], [2.894, 10.171, 12.29], [6.014, 2.557, 9.622], [9.495, 9.501, 8.743], [7.973, 9.884, 5.202], [5.726, 4.216, 5.603], [7.394, 2.097, 5.47], [3.8, 10.243, 7.431], [1.369, 1.951, 13.013], [7.485, 3.846, 7.519], [7.434, 5.841, 9.349], [7.238, 3.66, 5.906], [0.405, 1.994, 6.686], [1.457, 3.502, 9.404], [2.872, 3.813, 15.954], [1.698, 5.361, 7.673], [3.73, 9.865, 10.945], [2.68, 9.256, 8.054], [3.755, 3.886, 10.499], [9.986, 9.127, 13.617], [10.282, 2.23, 10.839], [7.784, 0.582, 7.532], [1.443, 4.853, 6.142], [3.001, 4.612, 5.632], [7.144, 7.687, 11.172], [8.394, 4.509, 5.128], [8.338, 4.94, 8.377], [3.43, 1.327, 7.326], [1.965, 6.646, 8.612], [0.536, 7.417, 8.669], [6.249, 1.041, 10.259], [4.382, 4.26, 7.93], [9.394, 4.22, 9.361], [0.031, 8.687, 7.799], [7.431, 8.528, 7.374], [2.716, 9.641, 9.668], [2.826, 0.806, 15.298], [4.794, 0.588, 10.797], [0.649, 3.451, 6.049], [0.347, 5.81, 5.339], [6.843, 10.159, 9.552], [4.195, 2.248, 6.239], [9.213, 5.822, 5.654], [9.158, 5.789, 7.281], [0.328, 2.873, 12.229], [9.852, 1.128, 5.806], [4.647, 8.549, 11.213], [2.221, 4.429, 10.49], [8.248, 0.815, 5.978], [3.086, 7.684, 7.993], [8.273, 8.459, 5.959], [10.147, 2.132, 8.082], [5.986, 8.325, 12.103], [4.56, 3.233, 9.232], [3.798, 1.894, 8.799], [7.627, 0.421, 12.739], [0.778, 9.865, 14.402], [6.054, 5.33, 11.526], [9.208, 1.352, 21.464], [5.284, 10.189, 22.164], [8.903, 5.033, 14.886], [4.011, 3.046, 23.362], [5.484, 6.509, 21.852], [7.425, 9.952, 18.314], [9.643, 8.209, 20.928], [1.676, 4.744, 19.383], [8.315, 2.107, 18.761], [7.092, 5.019, 18.611], [8.368, 0.649, 16.34], [2.904, 8.072, 23.108], [1.049, 5.389, 14.973], [1.116, 4.722, 21.669], [5.378, 2.976, 21.822], [7.838, 1.309, 23.0], [0.446, 6.718, 21.652], [3.226, 3.39, 18.612], [1.695, 0.99, 17.505], [8.164, 9.037, 16.42], [2.664, 4.725, 22.971], [3.465, 10.026, 23.557], [8.929, 4.093, 21.219], [7.286, 7.33, 20.805], [10.545, 2.92, 21.929], [9.924, 1.057, 17.776], [6.083, 8.457, 22.654], [6.932, 6.297, 23.349], [3.87, 4.629, 21.326], [6.398, 4.695, 21.445], [10.302, 10.324, 19.443], [8.798, 9.83, 22.962], [1.209, 8.667, 22.199], [1.827, 9.638, 16.536], [0.313, 3.168, 19.619], [6.476, 1.207, 15.837], [8.926, 4.168, 19.237], [8.059, 7.931, 22.523], [3.5, 8.895, 15.658], [9.206, 2.979, 23.481], [1.851, 6.836, 20.116], [1.533, 3.055, 23.534], [1.634, 6.48, 23.413], [1.188, 1.063, 21.993], [3.253, 5.936, 18.281], [6.716, 8.169, 19.096], [5.211, 6.575, 19.744], [10.379, 2.585, 16.424], [10.295, 10.159, 21.4], [3.937, 8.099, 21.45], [5.273, 1.271, 17.582], [6.519, 1.061, 19.247], [6.221, 0.366, 23.74], [7.321, 5.277, 16.551], [5.629, 2.888, 19.702], [10.242, 9.617, 16.992], [5.75, 9.734, 20.118], [3.485, 7.733, 19.342], [5.012, 4.651, 18.888], [8.422, 7.711, 18.0], [7.97, 4.623, 22.847], [2.302, 9.02, 18.434], [6.501, 1.248, 21.435], [10.227, 5.784, 19.649], [1.222, 4.28, 11.832], [6.731, 3.062, 23.33], [9.362, 6.355, 22.859], [3.887, 1.25, 21.486], [4.089, 6.337, 23.371], [3.339, 2.114, 17.026], [2.763, 1.445, 23.132], [7.513, 3.164, 15.83], [6.255, 9.677, 15.681], [6.542, 9.695, 12.77], [10.276, 5.943, 13.174], [2.102, 0.469, 13.712], [8.65, 5.595, 11.81], [6.448, 4.781, 14.132], [1.329, 7.521, 16.66], [3.982, 6.317, 15.65], [2.26, 6.034, 16.354], [5.025, 8.067, 15.99], [4.406, 4.264, 15.18], [9.037, 8.442, 14.725], [7.953, 3.563, 14.158], [10.51, 8.032, 18.715], [10.437, 4.318, 16.132], [5.404, 4.546, 16.869], [9.618, 3.31, 13.181], [4.108, 4.881, 13.39], [6.81, 7.142, 16.069], [4.892, 2.462, 15.305], [9.163, 4.907, 17.329], [0.078, 7.989, 12.682], [9.131, 10.336, 12.879]]}, "notes_on_the_results": {"known_limit": "Where our DFT code holds a lanthanide's 4f shell in the core, it uses pslibrary's PAW files with an added f projector. That projector was set by agreement with VASP, so a repeat in VASP isn't wholly independent. "}, "run_times": ["melt and quench of 2 cells with the learned potential PET-MAD, 64 runs (167 atoms): 2,082 to 5,155 s each on 4 vCPUs (AMD EPYC, Intel Xeon).", "r²SCAN relaxation in our DFT code, 128 runs (167 atoms): 120 to 1,335 s each on 16 vCPUs (AMD EPYC, Intel Xeon).", "HSE06 single point in our DFT code, 4 runs (167 atoms): 457 to 1,070 s each on 16 vCPUs (AMD EPYC, Intel Xeon)."]}